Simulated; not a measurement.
{"formula": "SiO2", "space_group": "P4_12_12", "property": "electric field gradients and quadrupole couplings", "method": {"name": "r²SCAN", "program": "dft", "known_error": "In our tests on 74 crystals, 83 quadrupole couplings of various elements lay typically 10% from the measured ones, and within 25% four times in five, though small ones can be far off."}, "notes": ["The gradients are for atoms at rest. Vzz is the tensor's principal value of largest size. A coupling is the size of eQVzz/h, for the isotope's tabulated quadrupole moment Q (Stone, IAEA, INDC(NDS)-0833, 2021).", "The remaining notes are on the crystal's structure and ground state.", "A real form can lie above another if it is made at high pressure or temperature. DFT can also misrank two forms, as r²SCAN puts rutile above anatase, and hcp Co above bcc.", "The gap in r²SCAN is typically 20 to 30% too narrow, by our tests."], "caution": "Some of these results are doubtful; see the notes after them.", "values": {"sites": {"Si": {"Vzz_1e21_V_per_m2": -0.35, "asymmetry": 0.97}, "O": {"Vzz_1e21_V_per_m2": 9.15, "asymmetry": 0.16, "Vzz_axis": "at 17° to its shortest bond (to Si)", "isotope": "17O", "quadrupole_coupling_size_MHz": 5.66, "highest_NQR_line_MHz": 1.69}}}, "structure": {"cell": {"a": 4.983, "c": 6.921}, "sites": [["Si", "4a", 0.1979, 0.1979, 0], ["O", "8b", 0.1085, 0.7617, 0.4311]], "relaxed_in": "r²SCAN", "starting_structure": "a calculated one from the Open Quantum Materials Database"}, "measured": ["The measured quadrupole coupling of its O atoms is 5.3 MHz, for ¹⁷O (quoted by Maher, thesis, 2012).", "The measured asymmetry of the field gradient of its O atoms is 0.125 (quoted by Maher, thesis, 2012)."], "ground_state": {"method": "r²SCAN", "program": "dft", "energy_above_hull_meV_per_atom": 7, "magnetic_order": "none"}, "notes_on_the_results": {"notes": ["By Löwdin's projections, O's p orbital along the axis of Vzz holds 1.59 electrons, and the two across it 1.82 each on average. These counts move charge from anions to cations, so they compare only between sites with like neighbours, and to about 0.03 electron. In our tests such counts followed large changes of a gradient, but not always those of about 10%.", "Where the asymmetry is near 1, Vzz's sign and axis say little.", "The remaining notes are on the crystal's structure and ground state.", "The crystal's relaxation began in space group P2_12_12_1 with 24 atoms in the primitive cell, and ended within 0.03 Å of the higher symmetry of space group P4_12_12.", "The crystal lies 7 meV per atom above another structure of this formula, a measured one (COD 9005017) in space group P3_221."]}, "run_times": {"this_property": ["r²SCAN single point with electric field gradients (12 atoms, 216 k-points): 11 s on 4 vCPUs (Intel Xeon).", "r²SCAN single point (12 atoms, 216 k-points): 12 s on 4 vCPUs (Intel Xeon).", "Together these used 92 vCPU-seconds."]}}